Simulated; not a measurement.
{"material": "amorphous Sn₇₁Hf₂₉ oxide", "nominal_atomic_percent": {"Hf": 9.67, "O": 66.67, "Sn": 23.67}, "how_its_cells_were_made": "The learned potential PET-MAD-S 1.6 cooled 6 melts of about 102 atoms (starting temperature 3800 to 4500 K) at 86 to 250 K/ps, with its pressure corrected to DFT's, to 45% of their starting temperature, and then to 300 K in a few ps. VASP, in r²SCAN+rVV10 without spin, then relaxed each glass's atoms and volume at 0 K. Springs kept the hot anions from pairing. So fast a quench leaves more disorder than a real glass has, and the composition may really crystallise or unmix.", "cell": "Number 5 of 6. One cell's values scatter about the glass's.", "atoms_in_the_cell": {"Hf": 10, "O": 68, "Sn": 24}, "structure": {"method": "A learned potential's quench, last relaxed in r²SCAN+rVV10 by our DFT code.", "cubic_cell_side_angstrom": 10.905, "positions_angstrom": {"Hf": [[8.56, 4.77, 3.96], [9.45, 6.43, 9.41], [3.21, 3.84, 0.96], [4.91, 5.67, 8.78], [6.07, 3.79, 6.24], [0.38, 9.27, 10.21], [4.95, 8.93, 0.03], [6.86, 0.99, 4.42], [0.62, 3.24, 3.23], [4.42, 8.96, 7.37]], "O": [[5.36, 8.49, 5.61], [10.3, 3.79, 4.87], [5.9, 4.51, 10.42], [8.33, 10.66, 1.11], [4.34, 2.45, 1.85], [8.04, 2.65, 0.41], [9.89, 4.24, 2.35], [0.17, 10.29, 0.98], [7.18, 3.13, 4.44], [9.42, 10.09, 9.3], [10.55, 2.19, 7.06], [5.93, 1.63, 9.91], [6.48, 10.01, 7.7], [6.34, 7.87, 1.71], [9.46, 10.86, 6.91], [6.58, 4.57, 8.07], [9.02, 8.88, 2.67], [1.9, 8.09, 0.21], [9.79, 8.07, 10.79], [2.41, 2.72, 6.58], [6.8, 9.31, 10.38], [8.07, 1.78, 8.53], [1.09, 7.99, 3.45], [3.65, 6.96, 3.82], [6.67, 1.69, 2.52], [10.59, 2.19, 10.27], [1.16, 1.73, 4.46], [9.56, 6.37, 4.12], [4.92, 6.91, 10.51], [7.92, 6.59, 0.02], [1.4, 10.81, 6.26], [8.95, 4.46, 9.65], [2.69, 8.28, 6.47], [0.42, 7.59, 8.93], [1.27, 3.29, 1.19], [2.36, 0.48, 1.84], [3.37, 4.62, 9.92], [8.22, 8.67, 5.74], [10.77, 10.09, 4.2], [6.56, 1.71, 6.3], [5.18, 10.8, 0.98], [3.17, 10.32, 4.28], [6.71, 6.86, 4.14], [1.63, 5.49, 5.87], [4.77, 2.73, 7.86], [4.57, 1.54, 4.34], [1.27, 4.12, 8.5], [7.57, 5.19, 5.85], [0.91, 0.18, 9.42], [4.97, 4.21, 4.54], [2.36, 4.21, 3.46], [4.72, 5.01, 1.89], [0.14, 8.22, 5.98], [10.43, 5.73, 7.47], [5.65, 7.29, 7.8], [8.86, 0.77, 4.21], [5.91, 10.26, 3.57], [4.43, 5.13, 6.71], [4.07, 9.4, 9.28], [2.84, 6.64, 8.49], [4.18, 0.12, 7.01], [2.82, 2.14, 10.37], [3.98, 8.78, 2.02], [2.38, 5.77, 1.17], [7.28, 4.78, 2.31], [8.31, 7.45, 8.04], [10.62, 1.67, 2.1], [0.03, 5.5, 10.65]], "Sn": [[6.91, 7.1, 6.14], [1.21, 6.98, 7.18], [9.97, 1.07, 8.68], [2.46, 7.49, 2.14], [6.25, 5.92, 0.92], [8.37, 9.39, 7.73], [5.81, 0.96, 8.0], [2.89, 2.99, 8.56], [1.67, 9.22, 4.97], [1.21, 1.23, 0.43], [8.1, 8.55, 0.81], [6.86, 0.96, 0.65], [5.4, 8.26, 3.59], [2.98, 1.08, 5.59], [9.95, 3.75, 0.42], [9.82, 10.82, 2.47], [1.83, 6.2, 10.16], [0.35, 4.04, 6.71], [4.14, 0.41, 2.63], [7.28, 3.35, 9.55], [3.35, 5.26, 4.88], [9.73, 8.23, 4.43], [5.77, 3.51, 2.85], [10.58, 0.82, 5.51]]}}, "density": {"method": "The volume that VASP's r²SCAN+rVV10 gave after the learned potential's quench.", "known_error": "It was 4% from the measured density (root mean square) in 45 oxide glasses and dense films.", "g_per_cm3": 7.33}, "thermal_conductivity": {"method": "Calculated by the harmonic theory of Allen and Feldman, in r²SCAN+rVV10 without spin, by our plane-wave PAW DFT code. That relaxed the cell's atoms again at its volume, to 0.003 eV/Å, and found its force constants by perturbation theory, at 500 eV and Γ. They were interpolated to 4×4×4 wavevectors, with the long-ranged forces of the Born charges. A mode's diffusivity sums its couplings to the others by the heat flux, and we gave that sum's delta function a Gaussian's standard deviation of 1.1 meV, which is four spacings of the lower half of the modes. The modes have Bose–Einstein statistics, and the structure is frozen at every temperature. Anharmonicity, the long free paths of sound waves, any electrons' heat and a film's interfaces are left out.", "known_error": "It usually reads low, and it failed its check on films. For about 55 bulk oxide glasses at room temperature, it gave a median 0.8 of the measured value, and 0.65 to 1.1 for eight in ten. About a quarter of those were measured as diffusivities, which we multiplied by our own heat capacities. For 19 oxide and nitride films the median was 0.8 too, but that range was 0.5 to 1.6, and it predicted the changes between one laboratory's films no better than assuming none. In–Zn and In–Ga–Zn oxides read 0.45 to 0.75, and no oxide of Hf or Zr could be checked. Other temperatures are nearly unchecked, and the cold values can be much lower still, as Si₃N₄'s was at 100 K.", "at_300_k_w_per_m_k": 0.827, "along_x_y_and_z_at_300_k_w_per_m_k": [0.736, 0.828, 0.917], "by_temperature_w_per_m_k": {"100 K": 0.427, "150 K": 0.578, "200 K": 0.689, "250 K": 0.769, "300 K": 0.827, "400 K": 0.899, "500 K": 0.939, "600 K": 0.964}}, "dielectric_response": {"method": "Perturbation theory in r²SCAN+rVV10 by our DFT code, on a shifted 2×2×2 mesh, with the ions' part from the harmonic modes at Γ. One soft mode can dominate that part in a cell.", "known_error": "These weren't themselves checked against measurements. In 356 oxide cells both constants were a median 2% above those of a method in VASP, whose static constant erred by about 25% against measured oxides. That one was 1.6 to 1.8 times too high for five of nine films with much La or Zr, and only 0.4 to 0.6 of the four highest measured constants, those of Nb₂O₅, SrTa₂O₆, LaLuO₃ and a bismuth borate.", "electronic_dielectric_constant": 4.25, "static_dielectric_constant": 16.1, "mean_born_charges_e": {"Hf": 4.99, "O": -2.2, "Sn": 4.17}}, "notes_on_the_results": {"remarks": ["1 of the 6 melts showed Bragg peaks at first, and ended amorphous only when cooled again, faster."]}, "run_times": ["r²SCAN+rVV10 relaxation, perturbation theory with a field and Allen–Feldman sums in our DFT code (102 atoms): 771 s on 16 vCPUs (AMD EPYC)."]}